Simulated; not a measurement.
{"formula": "PtOF2", "space_group": "Pca2_1", "property": "self-trapping of a carrier as a small polaron", "of": {"carrier": "electron"}, "method": {"name": "r²SCAN+rVV10 supercell at one k-point, searched from several distortions in PBEsol, with the carrier's self-interaction avoided by taking its energy from an orbital of the distorted, neutral cell and its forces from a run with a twentieth of it", "program": "VASP 6.6.1, with our DFT code for the permittivities", "known_error": "In 34 cases in oxides and halides, of which only three were free holes, it agreed with measurement on whether a carrier traps itself."}, "notes": ["A starting distortion around a single atom was calculated for Pt, and for no other element.", "The values leave out spin–orbit coupling.", "The remaining notes are on the crystal's structure and ground state.", "With spin–orbit coupling a gap in r²SCAN+rVV10 is usually too narrow, so it needn't be nearer the real one than the gap without."], "caution": "The crystal's structure or ground state is in some doubt; see the notes after the results.", "values": {"trapping_energy_eV": 0.0}, "structure": {"cell": {"a": 4.895, "b": 7.478, "c": 4.938}, "sites": [["Pt", "4a", 0.007, 0.1625, 0], ["O", "4a", 0.1461, 0.0721, 0.3508], ["F", "4a", 0.1541, 0.3816, 0.1218], ["F", "4a", 0.1644, 0.7339, 0.1675]], "relaxed_in": "r²SCAN+rVV10", "starting_structure": "a calculated one from the Open Quantum Materials Database"}, "ground_state": {"method": "r²SCAN+rVV10", "program": "our DFT code", "energy_above_hull_meV_per_atom": 40, "magnetic_order": "none"}, "notes_on_the_results": {"notes": ["The supercell has 64 atoms, and its images lie 9.8 Å apart. In that cell, at one mean-value k-point, away from Γ, VASP relaxed two starting distortions with PBEsol, in which none bound the electron, and then the likeliest of them with r²SCAN+rVV10. In r²SCAN+rVV10, at that k-point, the undistorted cell's lowest empty orbital is 70% on Pt, 18% on F and 12% on O, counting only what lies within spheres about the atoms, which would miss much of it if it is s-like.", "No self-trapped electron was found. From the likeliest starting structure it spread too far to count as localised in both functionals, even when the forces that it exerts on the atoms were artificially increased. So the trapping energy is given as 0. A large polaron, wider than the cell, isn't ruled out.", "The remaining notes are on the crystal's structure and ground state.", "In our tests on compounds of Rh, Ir, Pd, Pt or Au with oxygen or a halogen, so narrow a gap in r²SCAN+rVV10 was typically 45 to 65% narrower than HSE06's, which may itself be too wide."]}, "run_times": {"this_property": ["Our DFT code, r²SCAN single point, 2 runs (16 atoms): 10 s (75 k-points) and 19 s (216 k-points) on 4 vCPUs (AMD EPYC).", "Our DFT code, r²SCAN single point with band energies (16 atoms, 75 k-points, bands at 95 k-points): 14 s on 16 vCPUs (AMD EPYC).", "Our DFT code, r²SCAN single point with band energies (16 atoms, 75 k-points, bands at 28 k-points): 15 s on 4 vCPUs (AMD EPYC).", "Our DFT code, r²SCAN DFPT Γ-point phonons, permittivity and Born charges with their ground state (16 atoms, 150 k-points, further k-points of its own for the field's response): 90 s on 16 vCPUs (AMD EPYC).", "pydefect, finite-size charge corrections: 2 s on 4 vCPUs (Intel Xeon)."]}}